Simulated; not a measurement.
{"formula": "HfTaCo2Ir2Zn2", "space_group": "P-4m2", "property": "Bader charges", "method": {"name": "r²SCAN, with Bader's analysis of the density", "program": "our DFT code", "known_error": "In our tests on over 100 crystals, our DFT code's and VASP's mean charges of an element differed by 0.01 e in the median, and by about 0.3 e at most, in perchlorates, where our DFT code's match a calculation with all the electrons."}, "notes": ["Sites are numbered by element in the order of the structure's list, and are given only where an element's atoms differ by 0.05 e or more.", "A Bader charge is not an oxidation state: in a salt it's usually smaller, and in an alloy it also counts how the atoms share the space.", "Our own script averages the atoms' charges, and gives any maximum of the density on a bond between two like atoms of a non-metal or metalloid to those atoms.", "Electrons between the atoms, as in an electride, count as an atom's unless the density has a maximum there.", "The values leave out spin–orbit coupling.", "The remaining notes are on the crystal's structure and ground state.", "r²SCAN puts the magnetic metals Cr, Fe and Co too low in energy beside many of their compounds, so one that has been made can seem unstable, most of all where that element is among its competing phases.", "r²SCAN can give a metal moments that are too large, or that the real one lacks, and can choose the wrong order."], "structure": {"cell": {"a": 4.323, "c": 6.158}, "sites": [["Hf", "1a", 0, 0, 0], ["Ta", "1c", 0.5, 0.5, 0.5], ["Co", "2g", 0, 0.5, 0.2572], ["Ir", "2g", 0, 0.5, 0.7414], ["Zn", "1b", 0.5, 0.5, 0], ["Zn", "1d", 0, 0, 0.5]], "relaxed_in": "r²SCAN", "starting_structure": "a calculated one from the Open Quantum Materials Database"}, "values": {"mean_charges_e": {"Hf": 1.68, "Ta": 1.46, "Co": -0.23, "Ir": -1.63, "Zn": 0.29}, "charges_of_unlike_sites_e": {"Zn1": 0.24, "Zn2": 0.34}, "mean_basin_volumes_Å3": {"Hf": 12.1, "Ta": 12.7, "Co": 12.9, "Ir": 20.9, "Zn": 11.3}}, "ground_state": {"method": "r²SCAN", "program": "our DFT code", "energy_above_hull_meV_per_atom": 20, "magnetic_order": "antiferromagnetic"}, "run_times": {"this_property": ["Our DFT code, r²SCAN single point with Bader charges (16 atoms, 392 k-points, spin-polarised): 2.4 min on 16 vCPUs (AMD EPYC)."]}}